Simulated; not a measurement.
{"formula": "Ta4SiTe4", "space_group": "Pbam", "property": "plasma frequency and Fermi velocity", "method": {"name": "r²SCAN+rVV10", "program": "The DFT code and BoltzTraP2 26.3.1", "known_error": "In our tests on 28 metals, its plasma frequencies missed the measured ones by 13% in the median and were mostly too high, most of all in the magnets Fe and FeSn, at 1.7 and 2.6 times the measured."}, "notes": ["BoltzTraP2 interpolated the bands from 5460 irreducible k-points. The sums over the Fermi surface are at 300 K, without spin–orbit coupling. The plasma frequency is Drude's, unscreened. All electrons are taken to have one mean free path λ, which isn't calculated. Correlations that make electrons heavier are left out.", "The remaining notes are on the crystal's structure and ground state.", "The ground state's band edges weren't searched for again with spin–orbit coupling, so its gap with that may be too wide. The ground state's two gaps alone don't show whether spin–orbit coupling has inverted the bands."], "caution": "Some of these results are doubtful; see the notes after them.", "values": {"plasma_frequency_eV": 0.73, "rms_fermi_velocity_1e5_m_per_s": 2.76, "resistivity_times_mean_free_path_1e-16_ohm_m2": 287, "lowest_plasma_frequency_eV": 0.27, "highest_plasma_frequency_eV": 1.18, "resistivity_times_mean_free_path_along_best_axis_1e-16_ohm_m2": 118, "resistivity_times_mean_free_path_along_worst_axis_1e-16_ohm_m2": null}, "structure": {"cell": {"a": 10.658, "b": 18.458, "c": 4.791}, "sites": [["Ta", "4g", 0.0616, 0.1185, 0], ["Ta", "4g", 0.2064, 0.9654, 0], ["Ta", "4h", 0.1024, 0.8915, 0.5], ["Ta", "4h", 0.189, 0.0595, 0.5], ["Si", "4e", 0, 0, 0.25], ["Te", "4g", 0.1715, 0.6028, 0], ["Te", "4g", 0.1761, 0.8127, 0], ["Te", "4h", 0.1037, 0.2059, 0.5], ["Te", "4h", 0.1437, 0.4385, 0.5]], "relaxed_in": "r²SCAN+rVV10", "starting_structure": "a measured one from the Crystallography Open Database"}, "ground_state": {"method": "r²SCAN+rVV10", "program": "dft", "energy_above_hull_meV_per_atom": 0, "magnetic_order": "none"}, "notes_on_the_results": {"notes": ["The plasma frequency is 1.18 eV along c, 0.36 along b and 0.27 along a, with a root mean square of 0.73. On their own k-mesh, these sums have 0.070 states per eV and atom at the Fermi level.", "The resistivity times λ is 118 × 10⁻¹⁶ Ω m² along c, 764 along b and 1500 along a, with a harmonic mean of 287. A product of over 999 isn't given as a value, since it is only rough, and the k-mesh's noise can make it far too low.", "These figures aren't quite converged: between the two densest k-meshes that were used, the lowest, the middle and the highest plasma frequency differ by 0.02, 0.01 and 0.06 eV, and their root mean square by 4%.", "In this method it has few carriers, whose number rests on a slight overlap of the bands, so these figures are only rough.", "The remaining notes are on the crystal's structure and ground state.", "The ground state's bands, in r²SCAN+rVV10, touch or overlap only slightly, and that functional can close a real gap."]}, "run_times": {"this_property": ["r²SCAN+rVV10 single point with band energies, 25 runs (36 atoms, 60 k-points): from 47 s (bands at 24 k-points) to 5.9 min (bands at 607 k-points) on 16 vCPUs (AMD EPYC), summing to 95 min.", "BoltzTraP2, band interpolation and Boltzmann transport, 6 runs (36 atoms, 10 bands): from 2 s (120 irreducible k-points) to 25 s (1,980 irreducible k-points) on 4 vCPUs (AMD EPYC), summing to 43 s.", "BoltzTraP2, band interpolation and Boltzmann transport (36 atoms, 10 bands, 5,460 irreducible k-points): 75 s on 32 vCPUs (AMD EPYC).", "Together these used 26 vCPU-hours."]}}